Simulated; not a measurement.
{"material": "Pt₃Sn(111) on Mg-ended KMgF₃(001) (cubic perovskite structure)", "family": "metal films on oxides and halides", "design": {"metal": "Pt3Sn(111)", "substrate": "KMgF3(001):Mg"}, "interface": "Pt₃Sn(111) on Mg-ended KMgF₃(001) (cubic perovskite structure)", "metal_structure": "L1₂", "model": "A clean film on a clean face, at 0 K. It is strained to a common cell with at least six of its atoms to a layer, and never to a smaller one or a multiple of that, even where the two lattices match, so it usually meets the face at many different sites. The work of adhesion is the work to part them, or twice the metal's surface energy if that is less. The contact angle follows from it by the Young–Dupré equation.", "method": "r²SCAN+rVV10 with PAW at 450 eV, in the DFT code. The learned potential PET-MAD searched for the face's reconstruction and the film's placing, and DFT relaxed the lowest that it found, with the ceramic's lower half held and the film's outer layers rigid. There is no dipole correction. Each material's crystal and surface energy, and an insulator's band edges, were calculated once beforehand, and aren't among this design's timed runs.", "check_against_measurements": {"summary": "The work of adhesion was compared with published wetting, mostly read at second hand (Harding 1970, Ogino 1973, Li 1992, Gladkikh 2015, and others). Nearly all is of liquid drops, whose works were divided by 0.78, the median ratio of the liquids' measured tensions to the calculated surface energies. On 46 pairs, changes were 0.73 J/m² off, against 0.84 for predicting none, but changes of substrate alone were no better than predicting none, and Fe, Co and Ni on silica came out about 1 J/m² too low. So the least change is supported only for a change of metal. A single contact angle, fitted to all pairs, does better, at 0.60. Pairs that reacted in the laboratory were left out, though some are allowed here, such as Ti on MgO. The angle was not scored, and the height and the barrier are unchecked. Three pairs that were found later, on Y₂O₃ and BaTiO₃, were missed by 0.4 to 0.6 J/m², and leave those figures nearly as they are. Only 16 of the listed crystals were compared, so the rest are unchecked, as are films of Sb, Bi and compounds.", "properties": {"work of adhesion": {"bar": "missed, with an error in a change of 0.73 J/m² where at most 0.45 was allowed, and 73% of signs right where 80% were needed", "least_change_taken_as_resolved": "0.8 J/m²"}}, "failed": {"a work of adhesion's change between two substrates": "an error in a change of 0.68 J/m², against a bar of 0.45 and 0.60 for predicting no change"}}, "known_limit": "The work to part is the strained film's, while the metal's surface energy is the unstrained one. The contact angle, the cap on the work of adhesion and any interface energy therefore mix the two, and may be biased where the strain changes the film's area by over 5%, as it does in this cell. The size of that bias wasn't calculated.", "warnings": ["This face's ending names its highest atoms, or an ionic crystal's highest cation, which needn't make up its whole outer plane.", "The film is perfectly ordered, and none of its elements is let gather at a face. Its contact angle is only formal."], "caution": "Some of these results are doubtful; see the notes after them.", "work_of_adhesion_J_per_m2": 0.57, "work_to_part_J_per_m2": 0.57, "work_to_part_before_sides_relax_J_per_m2": 0.74, "work_to_part_by_PET_MAD_J_per_m2": 0.18, "given_back_as_sides_relax_J_per_m2": {"film": 0.02, "ceramic": 0.15}, "contact_angle_degrees": 132, "metal_surface_energy_J_per_m2": 1.71, "ceramic_surface_energy_mean_of_both_faces_J_per_m2": 0.71, "first_layer_above_highest_ceramic_atom_angstrom": 2.63, "first_layer_to_nearest_ceramic_atom": {"Pt–K": {"least_angstrom": 5.09, "mean_angstrom": 5.31, "film_atoms": 9, "film_atoms_near_the_least": 7, "near_means_within_angstrom": 0.35}, "Pt–F": {"least_angstrom": 3.13, "mean_angstrom": 3.4, "film_atoms": 9, "film_atoms_near_the_least": 6, "near_means_within_angstrom": 0.35}, "Pt–Mg": {"least_angstrom": 3.08, "mean_angstrom": 3.48, "film_atoms": 9, "film_atoms_near_the_least": 5, "near_means_within_angstrom": 0.35}, "Sn–K": {"least_angstrom": 4.88, "mean_angstrom": 4.9, "film_atoms": 3, "film_atoms_near_the_least": 3, "near_means_within_angstrom": 0.35}, "Sn–F": {"least_angstrom": 2.28, "mean_angstrom": 2.55, "film_atoms": 3, "film_atoms_near_the_least": 2, "near_means_within_angstrom": 0.35}, "Sn–Mg": {"least_angstrom": 3.24, "mean_angstrom": 3.28, "film_atoms": 3, "film_atoms_near_the_least": 3, "near_means_within_angstrom": 0.35}}, "in_the_top_angstrom_of_a_cell_of_the_bare_face": "2 F and 1 Mg", "area_angstrom2": 78.5, "film_principal_strains": [-0.0118, -0.0491], "angle_as_laid_between_film_shortest_in_plane_bond_and_face_shortest_repeat_degrees": 14.0, "k_mesh": [5, 2, 1], "electron_barrier_with_HSE06_edges_eV": 4.99, "ceramic_HSE06_gap_on_its_mesh_eV": 9.72, "barrier_range_over_the_middle_atoms_eV": 0.2, "barrier_definition": "The bulk's HSE06 conduction edge, lined up on the electrostatic potential at the slab's middle atoms, less the slab's r²SCAN+rVV10 Fermi level. The range is the span of those atoms' line-ups. That span is between single sites of a thin, relaxed slab, and isn't the mean's error. In 173 test designs the innermost atoms alone moved the mean by at most about 0.25 eV.", "bulk_HSE06_and_r2SCAN_edges_seconds_on_16_CPUs": 21, "crystals": ["KMgF₃ is indexed in Pm-3m, with a = 3.962 Å, as DFT relaxed it. It started from the Crystallography Open Database's entry 9006966, which PET-MAD relaxed first.", "Pt₃Sn is indexed in Pm-3m, with a = 4.010 Å, as DFT relaxed it. It started from the Crystallography Open Database's entry 1523555, which PET-MAD relaxed first."], "structure_relaxed_by_PET_MAD": {"cell_angstrom": [[3.962, 3.962, 0.0], [-11.886, 7.924, 0.0], [0.0, 0.0, 31.09]], "elements": ["K", "K", "K", "K", "K", "F", "F", "F", "F", "F", "Mg", "Mg", "Mg", "Mg", "Mg", "F", "F", "F", "F", "F", "F", "F", "F", "F", "F", "K", "K", "K", "K", "K", "F", "F", "F", "F", "F", "Mg", "Mg", "Mg", "Mg", "Mg", "F", "F", "F", "F", "F", "F", "F", "F", "F", "F", "K", "K", "K", "K", "K", "F", "F", "F", "F", "F", "Mg", "Mg", "Mg", "Mg", "Mg", "F", "F", "F", "F", "F", "F", "F", "F", "F", "F", "Pt", "Pt", "Pt", "Pt", "Pt", "Pt", "Pt", "Pt", "Pt", "Sn", "Sn", "Sn", "Pt", "Pt", "Pt", "Pt", "Pt", "Pt", "Pt", "Pt", "Pt", "Sn", "Sn", "Sn", "Pt", "Pt", "Pt", "Pt", "Pt", "Pt", "Pt", "Pt", "Pt", "Sn", "Sn", "Sn", "Pt", "Pt", "Pt", "Pt", "Pt", "Pt", "Pt", "Pt", "Pt", "Sn", "Sn", "Sn"], "positions_angstrom": [[-7.924, 7.924, 5.567], [-3.962, 3.962, 5.567], [-3.962, 7.924, 5.567], [-11.886, 7.924, 5.567], [0.0, 3.962, 5.567], [-5.943, 9.905, 5.5], [-1.981, 5.943, 5.5], [-5.943, 5.943, 5.5], [1.981, 1.981, 5.5], [-1.981, 1.981, 5.5], [-5.943, 9.906, 7.466], [-1.981, 5.943, 7.466], [-5.943, 5.943, 7.466], [1.981, 1.981, 7.466], [-1.981, 1.981, 7.466], [-7.924, 9.905, 7.494], [-3.962, 5.943, 7.494], [-7.924, 5.943, 7.494], [0.0, 1.981, 7.494], [0.0, 5.943, 7.494], [-5.943, 7.924, 7.494], [-1.981, 3.962, 7.494], [-5.943, 3.962, 7.494], [-9.905, 7.924, 7.494], [1.981, 3.962, 7.494], [-7.924, 7.924, 9.465], [-3.962, 3.962, 9.465], [-3.962, 7.924, 9.465], [0.0, 0.0, 9.465], [0.0, 3.962, 9.465], [-5.943, 9.905, 9.465], [-1.981, 5.943, 9.465], [-5.943, 5.943, 9.465], [1.981, 1.981, 9.465], [-1.981, 1.981, 9.465], [-5.938, 9.921, 11.448], [-1.979, 5.947, 11.459], [-5.928, 5.949, 11.451], [1.985, 1.984, 11.462], [-1.985, 1.977, 11.447], [-7.921, 9.912, 11.455], [-3.953, 5.95, 11.452], [-7.914, 5.957, 11.479], [0.003, 1.978, 11.476], [-0.006, 5.941, 11.464], [-5.93, 7.934, 11.483], [-1.986, 3.965, 11.477], [-5.937, 3.966, 11.454], [-9.9, 7.936, 11.455], [1.978, 3.956, 11.464], [-7.899, 7.97, 13.446], [-3.955, 3.956, 13.473], [-3.913, 7.949, 13.446], [-0.009, 0.003, 13.48], [-0.025, 3.934, 13.464], [-5.972, 9.97, 13.437], [-2.007, 5.988, 13.482], [-5.882, 5.905, 13.446], [2.027, 1.972, 13.49], [-2.001, 1.959, 13.423], [-5.793, 9.962, 15.382], [-1.982, 5.86, 15.468], [-5.881, 6.097, 15.395], [1.884, 1.969, 15.48], [-2.058, 1.91, 15.377], [-7.843, 9.87, 15.723], [-3.935, 5.963, 15.457], [-7.827, 6.028, 15.354], [-0.078, 1.953, 15.435], [-0.046, 5.935, 15.365], [-5.863, 8.021, 15.311], [-1.999, 3.895, 15.452], [-5.983, 4.045, 15.724], [-9.88, 7.943, 15.434], [1.954, 3.914, 15.414], [-2.912, 10.744, 18.485], [-13.451, 13.54, 18.548], [-8.128, 12.199, 18.615], [-5.465, 11.695, 18.525], [-12.106, 18.327, 18.538], [-10.706, 13.085, 18.519], [-5.117, 9.027, 18.475], [-11.605, 15.666, 18.598], [-6.264, 14.337, 18.536], [-7.638, 9.624, 18.015], [-14.174, 16.151, 18.02], [-8.814, 14.967, 18.234], [-6.051, 10.166, 20.909], [-12.665, 16.777, 20.928], [-11.336, 11.492, 20.89], [-8.684, 10.756, 20.931], [-3.426, 9.416, 20.895], [-10.006, 16.046, 20.918], [-3.983, 12.096, 20.885], [-14.571, 14.748, 20.916], [-9.276, 13.435, 20.919], [-6.648, 12.788, 20.838], [-5.364, 7.494, 20.778], [-11.95, 14.103, 20.835], [-5.17, 13.233, 23.275], [-15.736, 15.874, 23.275], [-10.453, 14.554, 23.275], [-6.491, 8.61, 23.275], [-13.094, 15.214, 23.275], [-7.811, 13.893, 23.275], [-7.151, 11.252, 23.275], [-13.755, 17.855, 23.275], [-12.434, 12.572, 23.275], [-4.51, 10.591, 23.275], [-11.113, 17.195, 23.275], [-9.792, 11.912, 23.275], [-2.969, 11.032, 25.59], [-13.534, 13.673, 25.59], [-8.252, 12.352, 25.59], [-5.61, 11.692, 25.59], [-12.214, 18.295, 25.59], [-10.893, 13.013, 25.59], [-4.95, 9.05, 25.59], [-11.553, 15.654, 25.59], [-6.271, 14.333, 25.59], [-7.591, 9.711, 25.59], [-14.195, 16.314, 25.59], [-8.912, 14.994, 25.59]]}, "structure_relaxed_by_DFT": {"cell_angstrom": [[3.962, 3.962, 0.0], [-11.886, 7.924, 0.0], [0.0, 0.0, 31.09]], "elements": ["K", "K", "K", "K", "K", "F", "F", "F", "F", "F", "Mg", "Mg", "Mg", "Mg", "Mg", "F", "F", "F", "F", "F", "F", "F", "F", "F", "F", "K", "K", "K", "K", "K", "F", "F", "F", "F", "F", "Mg", "Mg", "Mg", "Mg", "Mg", "F", "F", "F", "F", "F", "F", "F", "F", "F", "F", "K", "K", "K", "K", "K", "F", "F", "F", "F", "F", "Mg", "Mg", "Mg", "Mg", "Mg", "F", "F", "F", "F", "F", "F", "F", "F", "F", "F", "Pt", "Pt", "Pt", "Pt", "Pt", "Pt", "Pt", "Pt", "Pt", "Sn", "Sn", "Sn", "Pt", "Pt", "Pt", "Pt", "Pt", "Pt", "Pt", "Pt", "Pt", "Sn", "Sn", "Sn", "Pt", "Pt", "Pt", "Pt", "Pt", "Pt", "Pt", "Pt", "Pt", "Sn", "Sn", "Sn", "Pt", "Pt", "Pt", "Pt", "Pt", "Pt", "Pt", "Pt", "Pt", "Sn", "Sn", "Sn"], "positions_angstrom": [[-7.924, 7.924, 5.567], [-3.962, 3.962, 5.567], [-3.962, 7.924, 5.567], [-11.886, 7.924, 5.567], [0.0, 3.962, 5.567], [-5.943, 9.905, 5.5], [-1.981, 5.943, 5.5], [-5.943, 5.943, 5.5], [1.981, 1.981, 5.5], [-1.981, 1.981, 5.5], [-5.943, 9.906, 7.466], [-1.981, 5.943, 7.466], [-5.943, 5.943, 7.466], [1.981, 1.981, 7.466], [-1.981, 1.981, 7.466], [-7.924, 9.905, 7.494], [-3.962, 5.943, 7.494], [-7.924, 5.943, 7.494], [0.0, 1.981, 7.494], [0.0, 5.943, 7.494], [-5.943, 7.924, 7.494], [-1.981, 3.962, 7.494], [-5.943, 3.962, 7.494], [-9.905, 7.924, 7.494], [1.981, 3.962, 7.494], [-7.924, 7.924, 9.465], [-3.962, 3.962, 9.465], [-3.962, 7.924, 9.465], [0.0, 0.0, 9.465], [0.0, 3.962, 9.465], [-5.943, 9.905, 9.465], [-1.981, 5.943, 9.465], [-5.943, 5.943, 9.465], [1.981, 1.981, 9.465], [-1.981, 1.981, 9.465], [-5.941, 9.92, 11.438], [-1.98, 5.947, 11.451], [-5.93, 5.946, 11.443], [1.985, 1.983, 11.456], [-1.986, 1.975, 11.437], [-7.922, 9.911, 11.456], [-3.954, 5.95, 11.453], [-7.916, 5.957, 11.482], [0.004, 1.977, 11.481], [-0.006, 5.941, 11.465], [-5.93, 7.932, 11.486], [-1.985, 3.965, 11.481], [-5.937, 3.965, 11.451], [-9.9, 7.936, 11.454], [1.978, 3.956, 11.462], [-7.907, 7.967, 13.428], [-3.951, 3.957, 13.454], [-3.914, 7.946, 13.427], [-0.015, 0.008, 13.465], [-0.025, 3.931, 13.45], [-5.986, 9.975, 13.422], [-2.012, 5.999, 13.472], [-5.885, 5.886, 13.439], [2.033, 1.974, 13.488], [-1.994, 1.955, 13.408], [-5.794, 9.959, 15.353], [-1.978, 5.856, 15.453], [-5.877, 6.105, 15.38], [1.872, 1.962, 15.479], [-2.068, 1.905, 15.348], [-7.836, 9.861, 15.778], [-3.932, 5.956, 15.424], [-7.828, 6.031, 15.343], [-0.089, 1.959, 15.432], [-0.048, 5.933, 15.306], [-5.86, 8.024, 15.259], [-1.998, 3.891, 15.45], [-5.993, 4.051, 15.778], [-9.882, 7.936, 15.393], [1.956, 3.911, 15.405], [-2.917, 10.804, 18.469], [-13.468, 13.567, 18.507], [-8.151, 12.218, 18.555], [-5.51, 11.683, 18.514], [-12.136, 18.297, 18.505], [-10.754, 13.056, 18.507], [-5.068, 9.016, 18.458], [-11.598, 15.644, 18.53], [-6.257, 14.317, 18.514], [-7.622, 9.608, 18.033], [-14.209, 16.172, 18.03], [-8.828, 14.971, 18.229], [-6.037, 10.154, 20.893], [-12.654, 16.762, 20.896], [-11.326, 11.484, 20.881], [-8.677, 10.767, 20.906], [-3.417, 9.428, 20.878], [-10.002, 16.054, 20.886], [-3.996, 12.101, 20.87], [-14.584, 14.745, 20.896], [-9.293, 13.43, 20.897], [-6.663, 12.778, 20.794], [-5.367, 7.488, 20.738], [-11.958, 14.109, 20.787], [-5.166, 13.231, 23.254], [-15.732, 15.872, 23.254], [-10.449, 14.551, 23.254], [-6.486, 8.608, 23.254], [-13.09, 15.212, 23.254], [-7.807, 13.891, 23.254], [-7.147, 11.25, 23.254], [-13.75, 17.853, 23.254], [-12.43, 12.57, 23.254], [-4.505, 10.589, 23.254], [-11.109, 17.193, 23.254], [-9.788, 11.91, 23.254], [-2.965, 11.029, 25.569], [-13.53, 13.671, 25.569], [-8.248, 12.35, 25.569], [-5.606, 11.69, 25.569], [-12.21, 18.293, 25.569], [-10.889, 13.01, 25.569], [-4.946, 9.048, 25.569], [-11.549, 15.652, 25.569], [-6.266, 14.331, 25.569], [-7.587, 9.709, 25.569], [-14.191, 16.312, 25.569], [-8.908, 14.992, 25.569]]}, "notes_on_the_results": {"warnings": ["The ceramic's top, from which the height is taken, is at its highest F, and 0.31 Å above the bare face's. Of the atoms in its outer 1 Å, 2 of 10 F have risen by 0.31 Å, 1 of 5 Mg has risen by 0.12 Å and 3 of 10 F have sunk by 0.13 to 0.21 Å. The rest have kept their heights within 0.1 Å."]}, "run_times": ["search of a film's placings with PET-MAD (123 atoms): 207 s on 16 vCPUs (AMD EPYC).", "r²SCAN+rVV10 relaxation of a slab, 5 runs (48 to 123 atoms): 61 to 356 s each on 16 vCPUs (AMD EPYC, Intel Xeon).", "r²SCAN+rVV10 levels of a slab (123 atoms): 85 s on 16 vCPUs (AMD EPYC)."]}